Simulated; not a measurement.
{"material": "amorphous Ta₇₇Sc₁₆Hf₇ oxide", "family": "amorphous high-κ oxides", "design": {"base": "Ta", "second": "Sc", "second_percent": 16, "third": "Hf", "third_percent": 7, "fourth": null, "fourth_percent": 0, "nitrogen": 0}, "nominal_atomic_percent": {"Hf": 2.12, "O": 69.74, "Sc": 4.84, "Ta": 23.3}, "method": "One cell of this glass, which learned potentials quenched from the melt and DFT then relaxed. One cell's values scatter about the glass's. Springs kept the hot anions from pairing. So fast a quench leaves more disorder than a real glass has, and the composition may really crystallise or unmix. VASP then calculated the cells in r²SCAN+rVV10 at one k-point, without spin. A cell counts as relaxed if no force is over 0.15 eV/Å. A learned potential proposes how the ions follow a strain or a field, and directions in which it slides are pinned. That can leave one cell's modulus a fifth too high. The moduli are Voigt's averages, an upper bound. Neighbours are counted within 1.32 times the cation's usual distance to its three nearest anions, and their means are over the cations. The mean bond length averages each kind of bond's median. The formation energy is from the elements' crystals and molecules, whose runs had their own cutoff and k-meshes, with no correction. The electrons' responses are plain r²SCAN's. The spectrum is of independent electrons on a finer mesh, with the empty bands raised by HSE06's shift. Tauc's line is fitted where α is 30,000 to 200,000 per cm, and no gap is given where it ends well below the cells' lowest transitions. The index is at 633 nm, from ε∞ in a finite field, with that spectrum's dispersion.", "check_against_measurements": {"summary": "Against measurements on dense films and bulk glasses of oxides and oxynitrides, this method's mean error, and its root-mean-square error in a change, were: density 1% low and 5% (45 cases); Young's modulus 18% low and 21% (29 cases); index 1% high and 3% (34 cases); dielectric constant κ 3% low and 37% (76 cases); Tauc gap 13% low and 23% (31 cases, and 1 with no value). Over amorphous materials of all sorts, they were 1% high and 2% for 50 bond lengths, and 1% high and 13% for 53 coordination numbers. No formation energy or thermal conductivity was compared.", "properties": {"density": {"bar": "met", "least_change_taken_as_resolved": "12%"}, "Young's modulus": {"bar": "missed, with an error in a change of 21% (23% among films), against a bar of 11% and 64% for predicting no change", "least_change_taken_as_resolved": "26%"}, "refractive index": {"bar": "missed, with an error in a change of 4.1% among films, against a bar of 3.5% and 19% for predicting no change", "least_change_taken_as_resolved": "7%"}, "dielectric constant κ": {"bar": "missed, with an error in a change of 37% (45% among films), against a bar of 15% and 90% for predicting no change", "least_change_taken_as_resolved": "57%"}, "Tauc gap": {"bar": "missed, with an error in a change of 23%, against a bar of 9% and 39% for predicting no change", "least_change_taken_as_resolved": "26%"}, "mean bond length": {"bar": "missed, with an error in a change of 2.7% among films, against a bar of 2% and 22% for predicting no change", "least_change_taken_as_resolved": "4%"}, "mean coordination number": {"bar": "missed, with an error in a change of 13% (15% among films), against a bar of 10% and 69% for predicting no change", "least_change_taken_as_resolved": "17%"}}}, "atoms_in_the_cell": {"Hf": 2, "O": 69, "Sc": 5, "Ta": 23}, "density_g_per_cm3": 7.483, "youngs_modulus_gpa": 117.619, "mean_coordination": 5.767, "mean_bond_length_angstrom": 2.002, "formation_energy_ev_per_atom": -3.188, "bulk_modulus_gpa": 96.153, "shear_modulus_gpa": 45.373, "failures": [], "structure_from_the_learned_potential": {"cubic_cell_side_angstrom": 11.064, "positions_angstrom": {"Hf": [[6.64, 8.159, 1.289], [4.472, 4.47, 6.096]], "O": [[10.32, 5.174, 2.523], [2.092, 7.684, 6.329], [5.425, 6.667, 9.11], [2.857, 5.293, 9.715], [6.49, 9.646, 10.731], [9.1, 7.14, 8.594], [7.584, 6.641, 10.936], [9.429, 2.333, 9.6], [1.915, 0.738, 0.026], [4.753, 0.549, 1.176], [6.968, 7.958, 7.785], [8.823, 10.403, 7.863], [10.286, 8.369, 3.606], [2.451, 4.238, 7.111], [0.893, 6.84, 8.974], [3.291, 5.382, 2.614], [5.449, 6.817, 2.479], [2.093, 10.195, 8.327], [5.398, 4.599, 4.18], [1.266, 9.72, 4.639], [5.998, 9.601, 2.447], [10.605, 6.388, 5.282], [9.394, 2.162, 2.182], [10.041, 0.429, 0.194], [4.404, 11.01, 9.364], [3.328, 3.161, 5.005], [3.291, 7.905, 8.812], [4.638, 6.379, 6.268], [8.127, 2.075, 7.359], [10.023, 4.594, 7.804], [8.274, 5.246, 5.004], [7.238, 1.032, 0.969], [7.158, 4.466, 2.39], [2.401, 0.744, 2.732], [8.072, 6.917, 2.396], [1.633, 6.965, 3.547], [4.56, 8.007, 0.54], [10.164, 7.431, 1.079], [6.557, 1.714, 9.631], [10.315, 11.06, 2.99], [9.002, 2.919, 4.753], [9.677, 0.468, 5.597], [8.358, 8.37, 5.598], [11.029, 2.387, 6.726], [4.905, 5.343, 0.318], [7.038, 2.004, 3.6], [5.231, 1.332, 7.316], [4.747, 0.374, 4.087], [8.441, 9.337, 1.396], [2.132, 7.15, 0.433], [4.46, 3.004, 2.014], [11.045, 0.584, 8.718], [10.465, 5.659, 10.688], [0.834, 3.852, 4.819], [10.844, 8.596, 6.897], [3.537, 2.655, 10.562], [7.744, 10.802, 3.714], [0.234, 9.048, 9.569], [0.942, 3.465, 9.538], [0.548, 9.411, 0.812], [6.352, 3.541, 6.123], [3.5, 9.107, 3.44], [4.726, 3.796, 8.161], [2.555, 0.74, 5.822], [8.887, 3.94, 0.251], [1.705, 3.274, 1.773], [7.322, 4.615, 8.647], [2.56, 1.901, 7.938], [4.244, 9.745, 6.656]], "Sc": [[4.887, 7.906, 7.375], [1.318, 4.811, 3.088], [10.122, 4.352, 5.779], [8.872, 7.012, 4.283], [3.47, 7.477, 2.36]], "Ta": [[3.961, 6.724, 10.327], [1.894, 2.688, 6.103], [2.88, 3.552, 9.066], [2.966, 2.04, 1.306], [9.012, 1.1, 3.908], [2.863, 10.696, 4.129], [0.446, 7.46, 10.759], [5.744, 0.235, 10.638], [6.388, 2.686, 7.965], [7.368, 6.416, 9.06], [9.098, 5.695, 1.273], [10.263, 4.057, 9.514], [9.709, 1.091, 7.389], [5.099, 4.886, 2.165], [6.075, 0.349, 2.83], [1.502, 8.36, 8.003], [7.207, 3.843, 4.26], [0.524, 10.892, 10.328], [8.894, 8.616, 7.323], [3.627, 0.165, 7.582], [0.772, 7.87, 4.918], [10.118, 9.441, 2.05], [8.816, 1.931, 0.473]]}}, "structure_relaxed_by_dft": {"cubic_cell_side_angstrom": 10.907, "positions_angstrom": {"Hf": [[6.556, 8.027, 1.298], [4.385, 4.462, 5.984]], "O": [[10.144, 4.971, 2.524], [2.021, 7.451, 6.253], [5.327, 6.536, 8.864], [2.768, 5.207, 9.702], [6.449, 9.449, 10.549], [8.97, 7.104, 8.482], [7.495, 6.542, 10.796], [9.284, 2.286, 9.294], [1.917, 0.681, 0.061], [4.639, 0.378, 1.188], [6.839, 7.991, 7.758], [8.638, 10.388, 7.859], [10.089, 8.331, 3.633], [2.423, 4.226, 7.029], [0.86, 6.699, 8.871], [3.24, 5.236, 2.453], [5.364, 6.681, 2.437], [2.009, 10.043, 8.368], [5.337, 4.556, 4.074], [1.268, 9.584, 4.638], [5.949, 9.398, 2.538], [10.38, 6.336, 5.224], [9.208, 2.124, 2.008], [9.871, 0.383, 0.068], [4.39, 10.687, 9.169], [3.277, 3.175, 4.872], [3.254, 7.797, 8.637], [4.632, 6.376, 6.08], [7.975, 2.126, 7.128], [9.876, 4.688, 7.715], [8.076, 5.233, 5.057], [7.056, 0.952, 1.002], [7.166, 4.405, 2.317], [2.477, 0.664, 2.81], [7.93, 6.83, 2.428], [1.56, 6.811, 3.43], [4.504, 7.919, 0.516], [10.027, 7.295, 1.196], [6.601, 1.651, 9.537], [10.334, 0.075, 2.883], [8.955, 2.955, 4.586], [9.631, 0.507, 5.509], [8.128, 8.41, 5.559], [10.848, 2.517, 6.669], [4.944, 5.253, 0.23], [6.972, 1.956, 3.594], [5.124, 1.318, 7.261], [4.77, 0.383, 4.158], [8.331, 9.226, 1.327], [2.122, 7.042, 0.462], [4.492, 2.865, 1.985], [0.052, 0.627, 8.522], [10.301, 5.567, 10.622], [0.792, 3.811, 4.695], [10.664, 8.542, 6.774], [3.605, 2.5, 10.4], [7.761, 10.634, 3.619], [0.073, 8.87, 9.414], [0.942, 3.386, 9.46], [0.587, 9.24, 0.787], [6.215, 3.499, 6.038], [3.509, 8.878, 3.465], [4.654, 3.786, 8.06], [2.406, 0.8, 5.767], [8.704, 3.849, 0.126], [1.688, 3.126, 1.715], [7.221, 4.519, 8.54], [2.503, 1.881, 7.857], [3.925, 9.677, 6.329]], "Sc": [[4.803, 7.888, 7.19], [1.305, 4.676, 2.965], [9.964, 4.37, 5.708], [8.633, 7.007, 4.306], [3.401, 7.322, 2.31]], "Ta": [[3.917, 6.643, 10.146], [1.836, 2.707, 5.986], [2.868, 3.485, 9.007], [2.958, 1.863, 1.337], [8.992, 1.118, 3.794], [2.953, 10.45, 4.241], [0.411, 7.344, 10.679], [5.662, 0.165, 10.496], [6.326, 2.702, 7.895], [7.26, 6.352, 8.935], [8.901, 5.53, 1.327], [10.12, 4.024, 9.374], [9.578, 1.158, 7.301], [5.054, 4.758, 2.067], [6.032, 0.324, 2.823], [1.413, 8.211, 7.893], [7.125, 3.796, 4.236], [0.576, 10.687, 10.088], [8.729, 8.617, 7.269], [3.524, 0.221, 7.495], [0.753, 7.748, 4.827], [9.989, 9.326, 2.021], [8.603, 1.841, 0.312]]}}, "run_times": ["melt and quench on the learned potential PET-MAD-S 1.6 (with VASP's single points, to correct its pressure), 6 runs (99 to 100 atoms): 3,561 to 4,285 s each on 4 vCPUs (Intel Xeon).", "r²SCAN+rVV10 relaxation in VASP, 6 runs (99 to 100 atoms): 727 to 2,853 s each on 16 vCPUs (AMD EPYC, Intel Xeon).", "r²SCAN response to a field in VASP, 4 runs (99 atoms): 1,836 to 2,640 s each on 16 vCPUs (AMD EPYC, Intel Xeon).", "r²SCAN+rVV10 force constants in VASP, 4 runs (99 atoms): 722 to 962 s each on 16 vCPUs (AMD EPYC).", "r²SCAN+rVV10 elastic constants in VASP, 6 runs (99 to 100 atoms): 1,119 to 1,701 s each on 16 vCPUs (AMD EPYC, Intel Xeon).", "HSE06 levels in VASP, 4 runs (99 atoms): 286 to 364 s each on 16 vCPUs (AMD EPYC, Intel Xeon).", "r²SCAN optical spectrum in VASP, 4 runs (99 atoms): 674 to 930 s each on 16 vCPUs (Intel Xeon).", "r²SCAN response to a field in VASP (again, by damped steps, as the Born charges had missed their sum rule) (99 atoms): 2,660 s on 16 vCPUs (Intel Xeon)."]}